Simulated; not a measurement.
{"formula": "MgTi2(PO4)3", "space_group": "R-3c", "property": "relaxed structure and formation energy", "method": {"name": "r²SCAN+U (U = 1.4 eV on Ti)", "program": "dft", "known_error": "On oxides and halides with a U in our tests, it missed measured formation enthalpies by 0.03 eV per atom and volumes by 1% on average. Its competing phases and elements may have used any of our builds. Put on one zero, their energies agreed within 0.13 meV per atom in nine of ten, but about one magnetic run in fifty ended in another state."}, "notes": ["A learned potential took the relaxation's first steps, and DFT finished it. No distortion of lower symmetry was looked for, except any that an order of spins or orbitals brings, so the crystal may be unstable against one.", "The hull is built from a list of measured and predicted phases of these elements, in the same method. Most of those were relaxed by a learned potential and then loosely by DFT, which in a few left the potential's cell as it was.", "The energies of the metals with a U, and of O₂, F₂ and Cl₂, each have a shift that is fitted to measured formation enthalpies.", "A label such as O1 counts that element's sites, in the structure's order.", "Through its 6 O, Mg shares faces with 2 Ti, and corners with 6 P. Through its 6 O, Ti shares a face with 1 Mg, and corners with 6 P. Through its 4 O, P shares corners with 2 Mg and 4 Ti.", "The formation energy is relative to hcp Mg, Ti's fitted energy, black P (measured enthalpies usually start from red P or else from white P, which lies higher) and O₂'s fitted energy.", "Our list of phases has no other structure of this formula, so none was compared.", "The relaxed crystal is itself among the listed phases, one from the Materials Project.", "In our tests on six oxides and oxyhalides of Ti or V with one d electron, the gap in r²SCAN with a U was 0.1 to 0.7 eV too narrow in three, but about 0.8 too wide in the three whose measured gaps are only 0.1 to 0.2 eV.", "r²SCAN+U can choose the wrong magnetic order, or give one to a crystal that really has none.", "A U can give moments to a compound with one d electron that really has none, as it does the metal SrVO₃, and VO₂, whose ions really pair."], "caution": "Some of these results are doubtful; see the notes after them.", "values": {"formation_energy_eV_per_atom": -2.873, "energy_above_hull_meV_per_atom": 11, "band_gap_eV": 0.25, "gap_is_direct": true, "least_direct_gap_eV": 0.25, "density_g_per_cm3": 3.07, "volume_Å3_per_atom": 12.16, "magnetic_order": "ferromagnetic", "kind_of_order_is_decided_in_this_method": false, "net_moment_μB_per_formula_unit": 1.0, "dimensions_of_bonding": 3, "is_polar": false, "nearest_neighbours_Å": {"P–O": 1.53, "Ti–O": 1.91, "Mg–O": 2.15}, "neighbours": {"Mg": "6 O at 2.15 Å", "Ti": "6 O (3 at 1.91 and 3 at 2.07 Å) [TiO₆ octahedron, angles 78 to 98°]", "P": "4 O (2 at 1.53 and 2 at 1.54 Å)", "O1": "1 P at 1.53 Å and 1 Ti at 1.91 Å (P–O–Ti 154°)", "O2": "1 P at 1.54 Å, 1 Ti at 2.07 Å and 1 Mg at 2.15 Å"}, "shortest_distances_of_other_pairs_Å": {"Mg–Ti": 2.95}, "lowest_mixture_of_other_formulas": [{"formula": "TiPO4", "space_group": "Cmcm", "share_of_atoms": 0.333, "formation_energy_eV_per_atom": -2.883, "structure_is_from": "the Materials Project"}, {"formula": "MgTi4(PO4)6", "space_group": "R-3", "share_of_atoms": 0.324, "formation_energy_eV_per_atom": -2.857, "structure_is_from": "the Materials Project"}, {"formula": "Mg2P2O7", "space_group": "P2_1/c", "share_of_atoms": 0.204, "formation_energy_eV_per_atom": -2.866, "structure_is_from": "the Materials Project"}, {"formula": "MgTi2O2(PO4)2", "space_group": "P2_1/c", "share_of_atoms": 0.139, "formation_energy_eV_per_atom": -2.976, "structure_is_from": "the Materials Project"}], "energy_above_that_mixture_meV_per_atom": 11}, "structure": {"cell": {"a": 8.599, "c": 20.505}, "sites": [["Mg", "6b", 0, 0, 0], ["Ti", "12c", 0, 0, 0.144], ["P", "18e", 0.2962, 0, 0.25], ["O", "36f", 0.0086, 0.1984, 0.3107], ["O", "36f", 0.0165, 0.1828, 0.9252]], "relaxed_in": "r²SCAN+U (U = 1.4 eV on Ti)", "before_relaxation": {"source": "a calculated one from the Materials Project", "space_group": "R-3c", "cell": {"a": 8.66, "c": 20.734}, "sites": [["Mg", "6b", 0, 0, 0], ["Ti", "12c", 0, 0, 0.1447], ["P", "18e", 0.2962, 0, 0.25], ["O", "36f", 0.0071, 0.1973, 0.3105], ["O", "36f", 0.0175, 0.1829, 0.9246]]}}, "notes_on_the_results": {"notes": ["The magnetic order is undecided, since the lowest states are too close to rank with confidence.", "The gap depends on the order: in r²SCAN+U and on the same k-points, another state, with opposed spins and no net moment, has a gap that is 0.05 eV wider.", "Occupations of the d shells' natural orbitals, out of 1 for each spin, with U = 1.4 eV on Ti: Ti, majority 0.58, 0.24 × 2, 0.14 × 2 and minority 0.23 × 2, 0.13 × 2, 0.09.", "The electrons with a U may settle in several states, and this is the lowest that a search found in this cell.", "The band gap is direct, at a point near k = (0, 0, 0.96). Both edges of the gap belong to the majority spin. Here k is in the reciprocal axes of the conventional cell."]}, "run_times": {"relaxation_and_ground_state": ["The learned potential PET-MAD, first guess at the structure, which DFT may not use (36 atoms): 18 s on 4 vCPUs (AMD EPYC).", "r²SCAN+U single point, 7 runs (36 atoms): from 14 s (3×3×3 k-mesh, light settings) to 42 s (3×3×3 k-mesh, spin-polarised, light settings) on 4 vCPUs (AMD EPYC), summing to 3.0 min.", "r²SCAN+U single point, 15 runs (spin-polarised): from 8 s (36 atoms, 3×3×3 k-mesh, light settings) to 31 s (72 atoms, 16 k-points, light settings) on 16 vCPUs (AMD EPYC), summing to 5.3 min.", "r²SCAN+U search for the lowest filling of the orbitals, 2 runs (36 atoms, 9 k-points, spin-polarised, light settings): 19 s to 2.4 min each on 4 vCPUs (AMD EPYC).", "r²SCAN+U relaxation (36 atoms, 50 k-points, spin-polarised, 6 steps): 21 s on 16 vCPUs (AMD EPYC).", "r²SCAN+U single point (36 atoms, 3×3×3 k-mesh, spin-polarised, light settings): 75 s on 4 vCPUs (AMD EPYC).", "r²SCAN+U single point (36 atoms, 3×3×3 k-mesh, spin-polarised, light settings): 36 s on 16 vCPUs (AMD EPYC).", "r²SCAN+U single point with band energies, 2 runs (36 atoms, 98 k-points, spin-polarised): 27 s (bands at 19 k-points) and 58 s (bands at 62 k-points) on 16 vCPUs (AMD EPYC).", "Together these used 2.5 vCPU-hours."]}}